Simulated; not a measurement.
{"formula": "Li5Ni3Ti2O10", "space_group": "P-1", "property": "refractive index and optical absorption", "method": {"name": "r²SCAN+U by independent particles, moved to HSE06's gap, without excitons, local fields, phonons or spin–orbit coupling", "program": "dft", "known_error": "We have no test on magnets, and in our tests on 54 other crystals with direct gaps over 1.2 eV, it missed the refractive index measured below the gap by 3% on average."}, "notes": ["The onsets share the error of HSE06's gap. In our tests on 44 magnetic insulators of 3d metals, HSE06 missed the measured gap, mostly an edge of absorption, by 0.7 eV on average, and was usually too wide.", "Coordinates of k are in the reciprocal axes of the conventional cell.", "The remaining notes are on the crystal's structure and ground state.", "In our tests on oxides of divalent Mn or Ni, the gap in r²SCAN with a U was mostly too narrow, by up to 1.8 eV.", "r²SCAN+U can choose the wrong magnetic order, or give one to a crystal that really has none."], "caution": "Some of these results are doubtful; see the notes after them.", "structure": {"cell": {"a": 5.053, "b": 5.087, "c": 7.659, "alpha": 108.74, "beta": 101.26, "gamma": 100.74}, "sites": [["Li", "1a", 0, 0, 0], ["Li", "2i", 0.092, 0.1964, 0.7049], ["Li", "2i", 0.2787, 0.5984, 0.1034], ["Ni", "1f", 0.5, 0, 0.5], ["Ni", "2i", 0.1969, 0.3936, 0.3994], ["Ti", "2i", 0.3946, 0.7828, 0.8068], ["O", "2i", 0.063, 0.6091, 0.8424], ["O", "2i", 0.1764, 0.8047, 0.5581], ["O", "2i", 0.279, 0.0127, 0.2709], ["O", "2i", 0.3637, 0.1767, 0.9583], ["O", "2i", 0.4512, 0.4166, 0.6554]], "relaxed_in": "r²SCAN+U (U = 2.4 eV on Ni and 1.4 eV on Ti)", "starting_structure": "a calculated one from the Materials Project"}, "values": {"refractive_index_at_long_wavelengths": 2.3, "electronic_permittivity": 5.36, "refractive_index_at_589_nm": 2.94, "refractive_index_at_589_nm_by_polarisation": {"at 34° from b": 2.19, "at 40° from c": 2.52, "at 39° from a": 4.12}, "birefringence_at_long_wavelengths": 0.579, "birefringence_at_589_nm": 1.923, "abbe_number": null, "onset_of_direct_absorption_at_1_per_μm_eV": 2.03, "onset_above_band_gap_eV": 0.13, "onset_of_direct_absorption_at_10_per_μm_eV": 2.26, "direct_absorption_at_589_nm_per_μm": 3.8, "efficiency_of_an_ideal_solar_cell_0.5_μm_thick_by_direct_absorption_percent": 20.8}, "ground_state": {"method": "r²SCAN+U", "program": "dft", "energy_above_hull_meV_per_atom": 18, "magnetic_order": "ferromagnetic", "kind_of_order_is_decided_in_this_method": false}, "notes_on_the_results": {"notes": ["Every transition is moved up by 1.20 eV, which makes the least direct gap 1.96 eV, as in HSE06. The band gap in HSE06 is 1.90 eV, and without phonons nothing is absorbed between the two.", "The transition across r²SCAN+U's least direct gap, at the zone-boundary point k = (0.5, −0.5, 0), is forbidden or nearly so: its Kane energy 2|p|²/m is under 0.01 eV. No transition at that point up to 3.0 eV higher has a mean Kane energy of 1 eV.", "Some polarisation reaches 1 per μm at 2.00 eV, and at 2.15 eV all of them do, a spread of 0.14 eV. The first polarisation lies at 40° from a and the last at 37° from b, 84° apart.", "Up to 9 eV, the mean ε₂, smoothed by 0.1 eV, has peaks of 8.6 at 2.4 eV, 1.6 at 3.3 eV, 4.1 at 6.5 eV and 5.3 at 8.3 eV.", "Light of 589 nm lies above the direct gap, so the index there is the real part of a complex one, which we haven't tested and which can change fast with the wavelength. The mean index doesn't rise from 656 nm to 486, where it is 2.65 and 2.29, so it has no Abbe number.", "The mean indices, the absorption, its onsets and the efficiency are from n and k averaged over the three principal polarisations, whose permittivities are the eigenvalues of the complex tensor. The electronic permittivity is the mean of those eigenvalues in the static limit, and so needn't be the mean index squared. At 589 nm the three polarisations have indices of 2.19, 2.53 and 4.11, and coefficients 4πk/λ of 0.62, 1.7 and 9.1 per μm. The onsets that are given for single polarisations are for linear ones, which needn't be these. Where the polarisations differ much, a real film or powder can be far from their mean, depending on its grains' size and orientation.", "Sunlight (AM1.5G) offers 17.1 mA/cm² above the band gap of 1.90 eV, of which a film 500 nm thick on a mirror, with no reflection at its front, absorbs 14.2 by direct transitions. With only the radiative loss of a perfect absorber with that gap, a film's efficiency would be 20.8%. That is as uncertain as the absorption near the edge.", "The shift exceeds the gap that it corrects, so the strength of the absorption near the edge is uncertain. Where that absorption is strong, the index is uncertain too, even at long wavelengths. In a magnet one shift for all transitions is crude, and those within an ion's own shell, which colour many such crystals, are missing.", "The remaining notes are on the crystal's structure and ground state.", "The magnetic order is undecided, since the lowest states are too close to rank with confidence.", "The gap depends on the order: in r²SCAN+U and on the same k-points, another state, with opposed spins and no net moment, has a gap that is 0.17 eV wider."]}, "run_times": {"this_property": ["HSE06 single point with band energies (20 atoms, 48 k-points, bands at 8 k-points, spin-polarised): 51 s on 16 vCPUs (AMD EPYC).", "r²SCAN+U single point with independent-particle optics (20 atoms, 270 k-points, 150 bands, k·p interpolation between the k-points, spin-polarised): 8.3 min on 4 vCPUs (Intel Xeon 6975P-C).", "r²SCAN+U single point with independent-particle optics (20 atoms, 270 k-points, 1 k-point for the optics, 50 empty bands, spin-polarised): 6.1 min on 4 vCPUs (Intel Xeon Platinum 8375C).", "Together these used 71 vCPU-minutes."]}}